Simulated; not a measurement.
{"formula": "NiFe2I8", "space_group": "C2/m", "property": "electric field gradients and quadrupole couplings", "method": {"name": "r²SCAN+U+rVV10 (U = 2.4 eV on Ni and 2.5 eV on Fe)", "program": "our DFT code", "known_error": "In our tests on 74 crystals, none a known magnet or with a U, 83 quadrupole couplings lay typically 10% from the measured ones, but small ones can be far off, and in four salts with nearly degenerate d orbitals Fe's Mössbauer splittings were mostly 1.6 to 3 times too large."}, "notes": ["The gradients are for atoms at rest. Vzz is the tensor's principal value of largest size. A coupling is the size of eQVzz/h, for the isotope's tabulated quadrupole moment Q (Stone, IAEA, INDC(NDS)-0833, 2021). A site's number counts its element's sites in the structure's order.", "Spin–orbit coupling is left out, which can move the gradients at and beside I. In our tests it moved some heavy elements' by next to nothing, and Bi's in Bi₂Se₃ by over half.", "The gradient at Ni is less sure than the known error says. In our repeats of gradients over 0.3 × 10²¹ V/m² that passed our other checks, our DFT code's and VASP's sizes differed by over a quarter at 17 of 48 sites of Ni and 12 of 44 of Ir, against 4% of all others.", "The gradients are those of the magnetic state, whose order, uneven filling of the orbitals or slight distortion can give a site a gradient or an asymmetry that the structure's symmetry forbids. Where it makes a site's atoms differ, the largest is given. An NQR line leaves out the hyperfine field of that order, which would split it.", "The remaining notes are on the crystal's structure and ground state.", "In our tests on five chlorides and bromides, the gap in r²SCAN with a U was up to 1.5 eV too narrow.", "With spin–orbit coupling a gap in r²SCAN+U+rVV10 is usually too narrow, so it needn't be nearer the real one than the gap without.", "r²SCAN+U+rVV10 can choose the wrong magnetic order, or give one to a crystal that really has none."], "caution": "Some of these results are doubtful; see the notes after them.", "values": {"sites": {"Ni": {"Vzz_1e21_V_per_m2": 1.27, "asymmetry": 0.13, "isotope": "61Ni", "quadrupole_coupling_size_MHz": 4.96, "highest_NQR_line_MHz": 2.49}, "Fe": {"Vzz_1e21_V_per_m2": -3.35, "asymmetry": 0.84}, "I1": {"Vzz_1e21_V_per_m2": 37.0, "asymmetry": 0.6, "Vzz_axis": "at 23° to its shortest bond (to Fe)", "isotope": "127I", "quadrupole_coupling_size_MHz": 615, "highest_NQR_line_MHz": 174}, "I2": {"Vzz_1e21_V_per_m2": 31.0, "asymmetry": 0.08, "Vzz_axis": "towards a neighbouring Fe", "isotope": "127I", "quadrupole_coupling_size_MHz": 515, "highest_NQR_line_MHz": 154}, "I3": {"Vzz_1e21_V_per_m2": -33.5, "asymmetry": 0.31, "Vzz_axis": "at 90° to its shortest bond (to Fe)", "isotope": "127I", "quadrupole_coupling_size_MHz": 558, "highest_NQR_line_MHz": 164}}}, "structure": {"cell": {"a": 14.177, "b": 8.479, "c": 6.741, "beta": 91.99}, "sites": [["Ni", "2a", 0, 0, 0], ["Fe", "4i", 0.1714, 0, 0.6173], ["I", "4i", 0.1674, 0, 0.2362], ["I", "4i", 0.3421, 0, 0.725], ["I", "8j", 0.08, 0.2321, 0.7684]], "relaxed_in": "r²SCAN+U+rVV10 (U = 2.4 eV on Ni and 2.5 eV on Fe)", "starting_structure": "a calculated one from the Open Quantum Materials Database"}, "ground_state": {"method": "r²SCAN+U+rVV10", "program": "our DFT code", "energy_above_hull_meV_per_atom": 92, "magnetic_order": "antiferromagnetic"}, "notes_on_the_results": {"notes": ["By Löwdin's projections, I1's p orbital along the axis of Vzz holds 1.65 electrons, and the two across it 1.87 each on average; I2's p orbital along the axis of Vzz holds 1.66 electrons, and the two across it 1.87 each on average; I3's p orbital along the axis of Vzz holds 1.91 electrons, and the two across it 1.72 each on average. These counts move charge from anions to cations, so they compare only between sites with like neighbours, and to about 0.03 electron. In our tests such counts followed large changes of a gradient, but not always those of about 10%.", "Where the asymmetry is near 1, Vzz's sign and axis say little.", "The remaining notes are on the crystal's structure and ground state.", "The crystal's relaxation moved far from the starting structure.", "The ground state's band edges weren't searched for again with spin–orbit coupling, so its gap with that may be too wide."]}, "run_times": {"this_property": ["Our DFT code, r²SCAN+U+rVV10 single point with electric field gradients (22 atoms, 48 k-points, spin-polarised): 3.7 min on 16 vCPUs (Intel Xeon).", "Our DFT code, r²SCAN+U+rVV10 single point (22 atoms, 48 k-points, spin-polarised): 2.1 min on 16 vCPUs (AMD EPYC).", "Together these used 94 vCPU-minutes."]}}